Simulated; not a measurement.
{"formula": "Rb3CePu2O9", "space_group": "Cm", "property": "magnetic ground state among collinear orders", "method": {"name": "r²SCAN", "program": "dft", "known_error": "On compounds of Ce, Yb and the actinides in our tests, it told rightly whether a magnet has a net moment or is an antiferromagnet in 29 of 41, and gave moments to 30 of 43 that have no magnetic order."}, "notes": ["The moments are spins alone, and a site's is that within a sphere whose radius is about 0.4 of its atom's shortest bond.", "A label such as Pu1 counts that element's sites, in the structure's order.", "The values with spin–orbit coupling rest on a further run, with no atom moved and the spins started along c. All the others leave it out. A small change in an actinide's spin doesn't show that the coupling matters little.", "A partly filled 5f shell has several states in r²SCAN, and a calculation can end in one that is up to 0.1 eV per atom above the lowest, with another gap and another ranking of the magnetic orders. An order of the 5f electrons can distort a crystal far more here than it really does: in our tests it strained a cubic one by 3.5%.", "The moments on plutonium are the spins alone, without the orbital moment, which opposes the spin and is usually as large or larger. The real moments on plutonium, and their order, may be quite different, or they may vanish.", "r²SCAN puts the filled 5f levels of plutonium too high and the empty ones too low, so the real gap may be much wider than r²SCAN's, as it was by 1.5 to 2 eV in our tests of three dioxides.", "With spin–orbit coupling a gap in r²SCAN is usually too narrow, so it needn't be nearer the real one than the gap without."], "caution": "Some of these results are doubtful; see the notes after them.", "structure": {"cell": {"a": 10.699, "b": 6.157, "c": 7.549, "beta": 90.11}, "sites": [["Rb", "2a", 0, 0, 0], ["Rb", "2a", 0.3322, 0, 0.6638], ["Rb", "2a", 0.6651, 0, 0.335], ["Ce", "2a", 0.0062, 0, 0.5011], ["Pu", "2a", 0.3311, 0, 0.1653], ["Pu", "2a", 0.6644, 0, 0.8342], ["O", "2a", 0.1612, 0, 0.3257], ["O", "2a", 0.5206, 0, 0.9897], ["O", "2a", 0.8084, 0, 0.6819], ["O", "4b", 0.0753, 0.2503, 0.6678], ["O", "4b", 0.26, 0.2309, 0.0096], ["O", "4b", 0.405, 0.231, 0.3169]], "relaxed_in": "r²SCAN", "starting_structure": "a calculated one from the Alexandria database"}, "values": {"magnetic_order": "ferromagnetic", "kind_of_order_is_decided_in_this_method": false, "net_moment_μB_per_formula_unit": 5.0, "magnetisation_T": 0.23, "site_moments_μB": {"Pu1": 2.03, "Pu2": 2.6, "O5": -0.11, "O2": -0.15, "O6": -0.09, "O3": -0.15}, "with_spin_orbit": {"sizes_of_spin_moments_μB": {"Pu": {"from": 1.85, "to": 2.43}, "O": {"from": 0.01, "to": 0.13}}, "net_spin_moment_μB_per_formula_unit": 4.73}, "without_it_on_the_same_k_points": {"sizes_of_spin_moments_μB": {"Pu": {"from": 2.03, "to": 2.6}, "O": {"from": 0.02, "to": 0.15}}, "net_spin_moment_μB_per_formula_unit": 5.0}, "list_of_orders_from_another_structure_or_filling": [{"order": "spins opposed in 1/3 of the Pu1–Pu2 pairs at 4.36 Å and none at 6.17 Å", "energy_meV_per_magnetic_atom": -0.6}, {"order": "spins opposed in none of the Pu1–Pu2 pairs at 4.36 Å and all at 6.17 Å", "energy_meV_per_magnetic_atom": -0.5}, {"order": "parallel spins", "energy_meV_per_magnetic_atom": 0}, {"order": "spins opposed in 2/3 of the Pu1–Pu2 pairs at 4.36 Å and none at 6.17 Å", "energy_meV_per_magnetic_atom": 8.1}, {"order": "spins opposed in all of the Pu1–Pu2 pairs at 4.36 Å and all at 6.17 Å", "energy_meV_per_magnetic_atom": 11.8}]}, "ground_state": {"method": "r²SCAN", "program": "dft", "energy_above_hull_meV_per_atom": 51}, "notes_on_the_results": {"notes": ["Opposed spins lay about as low or lower in the rougher runs, and that order may not have been relaxed in the structure by which parallel spins then gained, so the kind of order isn't decided.", "By their coarse meshes of k-points, the list's energies can be several meV off.", "The runs in the list of orders had another structure, spin state or filling of the orbitals than the ground state, so their energies don't measure the coupling of its spins.", "The crystal's relaxation began in space group P-3m1 with 15 atoms in the primitive cell, and didn't keep that symmetry.", "The pairs that O bridges at over 140° are Pu–O–Pu at 4.35 Å (176 to 177°).", "This is the lowest state found from 21 collinear starts. The list's distances and energies, per Pu, are from rougher runs with fewer k-points, on one structure close to the final one. With the two compared states relaxed and with the full k-points, the best other state lies 3.4 meV per Pu higher. The list leaves out further states, from +8.7 up.", "The starting structure's symmetry leaves electrons in a partly filled degenerate level, so strains that split it were tried too, and led to this state.", "Parallel spins gain 192 meV per Pu on leaving the crystal's symmetry, under which the electrons share a degenerate level's orbitals equally. That comes from filling some of those orbitals rather than others, together with the distortion, and mostly from the filling if the atoms hardly move.", "Spin–orbit coupling, which the search of orders leaves out, splits an f shell's levels by itself, so the real crystal may gain nothing by distorting."]}}